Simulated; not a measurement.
{"formula": "Dy2SiO4Se", "space_group": "Pbcm", "property": "infrared spectrum", "method": {"name": "r²SCAN, from the harmonic vibrations at Γ and the Born charges", "program": "our DFT code", "known_error": "In our tests of r²SCAN on 200 measured infrared and Raman lines of 41 crystals, half of the frequencies were within 1.6% and nine in ten within 7%, soft ones worst, but no intensity was compared with a measurement; none of those tests used our PAW files with 4f in the core."}, "notes": ["By symmetry, the optical modes are 12Ag + 14B1g + 12B2g + 10B3g, seen in Raman spectra alone; 11B1u + 13B2u + 11B3u, seen in infrared spectra alone; and 10Au, seen in neither.", "Only a few kinds of bond are examined in naming a mode's motion, so it may also stretch others.", "The lines are at their harmonic, transverse frequencies. Stability away from Γ wasn't calculated. Intensities are areas, averaged over directions and for a mole of the formula as it's written. A relative one has the largest as 100, and is null where symmetry forbids the line. Brackets give the direction of the field that is absorbed. Only the main shares of the kinetic energy are given.", "The remaining notes are on the crystal's structure and ground state.", "Dy is calculated as trivalent, with its 4f electrons held in the core, so their moment and levels are left out. Its PAW file is pslibrary's, regenerated with an added f projector that was set by agreement with VASP.", "The gap in r²SCAN is usually too narrow, but the 4f levels that are left out, above all Pr's and Tb's, can really lie inside a wide gap, and make the real one narrower still."], "values": {"infrared_active_lines": 35, "strongest_line_cm-1": 946, "its_intensity_km_per_mol": 966, "total_intensity_km_per_mol": 5980, "highest_polar_longitudinal_frequency_cm-1": 1001, "lines": [{"frequency_cm-1": 48, "symmetry": "B1u (∥ c)", "relative_intensity": 4, "raman_active": false, "kinetic_energy": "Dy 84%"}, {"frequency_cm-1": 59, "symmetry": "B2g", "relative_intensity": null, "raman_active": true, "kinetic_energy": "Dy 79%, Se 18%"}, {"frequency_cm-1": 65, "symmetry": "B2u (∥ b)", "relative_intensity": 4, "raman_active": false, "kinetic_energy": "Dy 54%, Se 45%"}, {"frequency_cm-1": 66, "symmetry": "B1g", "relative_intensity": null, "raman_active": true, "kinetic_energy": "Dy 96%"}, {"frequency_cm-1": 68, "symmetry": "Ag", "relative_intensity": null, "raman_active": true, "kinetic_energy": "Se 82%, Dy 16%"}, {"frequency_cm-1": 76, "symmetry": "B1g", "relative_intensity": null, "raman_active": true, "kinetic_energy": "Dy 92%"}, {"frequency_cm-1": 88, "symmetry": "Au", "relative_intensity": null, "raman_active": false, "kinetic_energy": "Dy 74%, O 16%"}, {"frequency_cm-1": 96, "symmetry": "Ag", "relative_intensity": null, "raman_active": true, "kinetic_energy": "Dy 86%"}, {"frequency_cm-1": 99, "symmetry": "B2u (∥ b)", "relative_intensity": 1, "raman_active": false, "kinetic_energy": "Dy 66%, Se 33%"}, {"frequency_cm-1": 102, "symmetry": "B3u (∥ a)", "relative_intensity": 7, "raman_active": false, "kinetic_energy": "Dy 77%, Se 19%"}, {"frequency_cm-1": 105, "symmetry": "B2u (∥ b)", "relative_intensity": 0, "raman_active": false, "kinetic_energy": "Dy 86%"}, {"frequency_cm-1": 107, "symmetry": "B2g", "relative_intensity": null, "raman_active": true, "kinetic_energy": "Dy 95%"}, {"frequency_cm-1": 109, "symmetry": "Ag", "relative_intensity": null, "raman_active": true, "kinetic_energy": "Dy 90%"}, {"frequency_cm-1": 117, "symmetry": "B3g", "relative_intensity": null, "raman_active": true, "kinetic_energy": "Dy 78%"}, {"frequency_cm-1": 117, "symmetry": "B1u (∥ c)", "relative_intensity": 4, "raman_active": false, "kinetic_energy": "Dy 88%"}, {"frequency_cm-1": 119, "symmetry": "B1g", "relative_intensity": null, "raman_active": true, "kinetic_energy": "Se 94%"}, {"frequency_cm-1": 126, "symmetry": "Au", "relative_intensity": null, "raman_active": false, "kinetic_energy": "Dy 93%"}, {"frequency_cm-1": 127, "symmetry": "B2u (∥ b)", "relative_intensity": 0, "raman_active": false, "kinetic_energy": "Dy 94%"}, {"frequency_cm-1": 128, "symmetry": "B1u (∥ c)", "relative_intensity": 28, "raman_active": false, "kinetic_energy": "Se 61%, Dy 33%"}, {"frequency_cm-1": 131, "symmetry": "B2g", "relative_intensity": null, "raman_active": true, "kinetic_energy": "Se 62%, Dy 28%"}, {"frequency_cm-1": 133, "symmetry": "Ag", "relative_intensity": null, "raman_active": true, "kinetic_energy": "Dy 84%"}, {"frequency_cm-1": 135, "symmetry": "B3u (∥ a)", "relative_intensity": 3, "raman_active": false, "kinetic_energy": "Se 71%, Dy 25%"}, {"frequency_cm-1": 137, "symmetry": "B1g", "relative_intensity": null, "raman_active": true, "kinetic_energy": "Dy 92%"}, {"frequency_cm-1": 141, "symmetry": "B3g", "relative_intensity": null, "raman_active": true, "kinetic_energy": "Dy 57%, Se 41%"}, {"frequency_cm-1": 142, "symmetry": "Au", "relative_intensity": null, "raman_active": false, "kinetic_energy": "Se 92%"}, {"frequency_cm-1": 152, "symmetry": "B2g", "relative_intensity": null, "raman_active": true, "kinetic_energy": "Dy 87%"}, {"frequency_cm-1": 160, "symmetry": "B2u (∥ b)", "relative_intensity": 9, "raman_active": false, "kinetic_energy": "Se 88%"}, {"frequency_cm-1": 162, "symmetry": "B1g", "relative_intensity": null, "raman_active": true, "kinetic_energy": "Dy 91%"}, {"frequency_cm-1": 163, "symmetry": "Ag", "relative_intensity": null, "raman_active": true, "kinetic_energy": "Se 89%"}, {"frequency_cm-1": 170, "symmetry": "B3u (∥ a)", "relative_intensity": 0, "raman_active": false, "kinetic_energy": "Dy 98%"}, {"frequency_cm-1": 173, "symmetry": "B1g", "relative_intensity": null, "raman_active": true, "kinetic_energy": "Se 78%"}, {"frequency_cm-1": 176, "symmetry": "B3u (∥ a)", "relative_intensity": 14, "raman_active": false, "kinetic_energy": "Se 83%"}, {"frequency_cm-1": 182, "symmetry": "B3g", "relative_intensity": null, "raman_active": true, "kinetic_energy": "Dy 50%, Se 47%"}, {"frequency_cm-1": 222, "symmetry": "B1u (∥ c)", "relative_intensity": 3, "raman_active": false, "kinetic_energy": "O 53%, Si 34%", "motion": "shifts SiO₄ groups"}, {"frequency_cm-1": 233, "symmetry": "B2u (∥ b)", "relative_intensity": 41, "raman_active": false, "kinetic_energy": "O 49%, Si 32%, Dy 17%", "motion": "shifts SiO₄ groups"}, {"frequency_cm-1": 235, "symmetry": "B2g", "relative_intensity": null, "raman_active": true, "kinetic_energy": "O 67%, Si 24%", "motion": "shifts SiO₄ groups"}, {"frequency_cm-1": 236, "symmetry": "B2g", "relative_intensity": null, "raman_active": true, "kinetic_energy": "O 74%, Si 20%", "motion": "shifts SiO₄ groups"}, {"frequency_cm-1": 247, "symmetry": "B1g", "relative_intensity": null, "raman_active": true, "kinetic_energy": "O 69%, Si 28%", "motion": "shifts SiO₄ groups"}, {"frequency_cm-1": 251, "symmetry": "B1u (∥ c)", "relative_intensity": 28, "raman_active": false, "kinetic_energy": "O 58%, Si 19%", "motion": "shifts SiO₄ groups"}, {"frequency_cm-1": 258, "symmetry": "B3u (∥ a)", "relative_intensity": 15, "raman_active": false, "kinetic_energy": "O 92%", "motion": "turns SiO₄ groups"}, {"frequency_cm-1": 259, "symmetry": "B1g", "relative_intensity": null, "raman_active": true, "kinetic_energy": "O 77%"}, {"frequency_cm-1": 260, "symmetry": "Au", "relative_intensity": null, "raman_active": false, "kinetic_energy": "O 90%", "motion": "turns SiO₄ groups"}, {"frequency_cm-1": 266, "symmetry": "B3g", "relative_intensity": null, "raman_active": true, "kinetic_energy": "O 75%"}, {"frequency_cm-1": 272, "symmetry": "Ag", "relative_intensity": null, "raman_active": true, "kinetic_energy": "O 71%, Si 17%", "motion": "shifts SiO₄ groups"}, {"frequency_cm-1": 278, "symmetry": "B2u (∥ b)", "relative_intensity": 4, "raman_active": false, "kinetic_energy": "O 62%, Si 33%", "motion": "shifts SiO₄ groups"}, {"frequency_cm-1": 281, "symmetry": "Au", "relative_intensity": null, "raman_active": false, "kinetic_energy": "O 68%, Dy 19%", "motion": "shifts SiO₄ groups"}, {"frequency_cm-1": 285, "symmetry": "B2g", "relative_intensity": null, "raman_active": true, "kinetic_energy": "O 95%", "motion": "turns SiO₄ groups"}, {"frequency_cm-1": 288, "symmetry": "B3u (∥ a)", "relative_intensity": 44, "raman_active": false, "kinetic_energy": "O 63%, Dy 19%", "motion": "shifts SiO₄ groups"}, {"frequency_cm-1": 298, "symmetry": "B1u (∥ c)", "relative_intensity": 0, "raman_active": false, "kinetic_energy": "O 95%", "motion": "turns SiO₄ groups"}, {"frequency_cm-1": 300, "symmetry": "B1g", "relative_intensity": null, "raman_active": true, "kinetic_energy": "O 82%, Si 17%", "motion": "turns SiO₄ groups"}, {"frequency_cm-1": 324, "symmetry": "Ag", "relative_intensity": null, "raman_active": true, "kinetic_energy": "O 91%", "motion": "stretches Dy–O"}, {"frequency_cm-1": 324, "symmetry": "B2u (∥ b)", "relative_intensity": 3, "raman_active": false, "kinetic_energy": "O 91%", "motion": "turns SiO₄ groups"}, {"frequency_cm-1": 325, "symmetry": "B3g", "relative_intensity": null, "raman_active": true, "kinetic_energy": "O 90%", "motion": "stretches Dy–O"}, {"frequency_cm-1": 331, "symmetry": "B2g", "relative_intensity": null, "raman_active": true, "kinetic_energy": "O 70%, Si 27%", "motion": "shifts SiO₄ groups"}, {"frequency_cm-1": 353, "symmetry": "B1g", "relative_intensity": null, "raman_active": true, "kinetic_energy": "O 73%, Si 24%", "motion": "stretches Dy–O"}, {"frequency_cm-1": 363, "symmetry": "Ag", "relative_intensity": null, "raman_active": true, "kinetic_energy": "O 93%", "motion": "bends SiO₄ groups"}, {"frequency_cm-1": 363, "symmetry": "B3g", "relative_intensity": null, "raman_active": true, "kinetic_energy": "O 93%", "motion": "bends SiO₄ groups"}, {"frequency_cm-1": 372, "symmetry": "B1u (∥ c)", "relative_intensity": 1, "raman_active": false, "kinetic_energy": "O 98%", "motion": "turns SiO₄ groups"}, {"frequency_cm-1": 382, "symmetry": "B2u (∥ b)", "relative_intensity": 0, "raman_active": false, "kinetic_energy": "O 96%", "motion": "turns SiO₄ groups"}, {"frequency_cm-1": 385, "symmetry": "Au", "relative_intensity": null, "raman_active": false, "kinetic_energy": "O 100%", "motion": "bends SiO₄ groups"}, {"frequency_cm-1": 400, "symmetry": "B3u (∥ a)", "relative_intensity": 0, "raman_active": false, "kinetic_energy": "O 98%", "motion": "bends SiO₄ groups"}, {"frequency_cm-1": 418, "symmetry": "B1u (∥ c)", "relative_intensity": 23, "raman_active": false, "kinetic_energy": "O 77%, Si 22%", "motion": "bends SiO₄ groups"}, {"frequency_cm-1": 443, "symmetry": "B2u (∥ b)", "relative_intensity": 23, "raman_active": false, "kinetic_energy": "O 79%, Si 20%", "motion": "bends SiO₄ groups"}, {"frequency_cm-1": 452, "symmetry": "B3g", "relative_intensity": null, "raman_active": true, "kinetic_energy": "O 99%", "motion": "bends SiO₄ groups"}, {"frequency_cm-1": 455, "symmetry": "B2g", "relative_intensity": null, "raman_active": true, "kinetic_energy": "O 81%, Si 18%", "motion": "bends SiO₄ groups"}, {"frequency_cm-1": 464, "symmetry": "B1g", "relative_intensity": null, "raman_active": true, "kinetic_energy": "O 79%, Si 18%", "motion": "bends SiO₄ groups"}, {"frequency_cm-1": 471, "symmetry": "Ag", "relative_intensity": null, "raman_active": true, "kinetic_energy": "O 100%", "motion": "bends SiO₄ groups"}, {"frequency_cm-1": 513, "symmetry": "Au", "relative_intensity": null, "raman_active": false, "kinetic_energy": "O 97%", "motion": "bends SiO₄ groups"}, {"frequency_cm-1": 521, "symmetry": "Au", "relative_intensity": null, "raman_active": false, "kinetic_energy": "O 73%, Si 25%", "motion": "bends SiO₄ groups"}, {"frequency_cm-1": 528, "symmetry": "B1u (∥ c)", "relative_intensity": 26, "raman_active": false, "kinetic_energy": "O 71%, Si 28%", "motion": "bends SiO₄ groups"}, {"frequency_cm-1": 535, "symmetry": "B3u (∥ a)", "relative_intensity": 36, "raman_active": false, "kinetic_energy": "O 70%, Si 29%", "motion": "bends SiO₄ groups"}, {"frequency_cm-1": 538, "symmetry": "B3u (∥ a)", "relative_intensity": 0, "raman_active": false, "kinetic_energy": "O 99%", "motion": "bends SiO₄ groups"}, {"frequency_cm-1": 552, "symmetry": "B2u (∥ b)", "relative_intensity": 6, "raman_active": false, "kinetic_energy": "O 84%, Si 15%", "motion": "bends SiO₄ groups"}, {"frequency_cm-1": 565, "symmetry": "B3g", "relative_intensity": null, "raman_active": true, "kinetic_energy": "O 77%, Si 22%", "motion": "bends SiO₄ groups"}, {"frequency_cm-1": 568, "symmetry": "Ag", "relative_intensity": null, "raman_active": true, "kinetic_energy": "O 77%, Si 22%", "motion": "bends SiO₄ groups"}, {"frequency_cm-1": 570, "symmetry": "B2g", "relative_intensity": null, "raman_active": true, "kinetic_energy": "O 83%, Si 16%", "motion": "bends SiO₄ groups"}, {"frequency_cm-1": 592, "symmetry": "B1g", "relative_intensity": null, "raman_active": true, "kinetic_energy": "O 85%", "motion": "bends SiO₄ groups"}, {"frequency_cm-1": 837, "symmetry": "B1u (∥ c)", "relative_intensity": 45, "raman_active": false, "kinetic_energy": "O 61%, Si 39%", "motion": "stretches Si–O antisymmetrically"}, {"frequency_cm-1": 838, "symmetry": "Au", "relative_intensity": null, "raman_active": false, "kinetic_energy": "O 97%", "motion": "stretches Si–O symmetrically"}, {"frequency_cm-1": 847, "symmetry": "B3g", "relative_intensity": null, "raman_active": true, "kinetic_energy": "O 95%", "motion": "stretches Si–O"}, {"frequency_cm-1": 852, "symmetry": "B3u (∥ a)", "relative_intensity": 5, "raman_active": false, "kinetic_energy": "O 98%", "motion": "stretches Si–O symmetrically"}, {"frequency_cm-1": 853, "symmetry": "B2g", "relative_intensity": null, "raman_active": true, "kinetic_energy": "O 61%, Si 39%", "motion": "stretches Si–O antisymmetrically"}, {"frequency_cm-1": 854, "symmetry": "Ag", "relative_intensity": null, "raman_active": true, "kinetic_energy": "O 99%", "motion": "stretches Si–O symmetrically"}, {"frequency_cm-1": 867, "symmetry": "B2u (∥ b)", "relative_intensity": 73, "raman_active": false, "kinetic_energy": "O 64%, Si 36%", "motion": "stretches Si–O antisymmetrically"}, {"frequency_cm-1": 879, "symmetry": "B1g", "relative_intensity": null, "raman_active": true, "kinetic_energy": "O 63%, Si 37%", "motion": "stretches Si–O antisymmetrically"}, {"frequency_cm-1": 929, "symmetry": "B1u (∥ c)", "relative_intensity": 48, "raman_active": false, "kinetic_energy": "O 56%, Si 44%", "motion": "stretches Si–O antisymmetrically"}, {"frequency_cm-1": 932, "symmetry": "B3g", "relative_intensity": null, "raman_active": true, "kinetic_energy": "O 61%, Si 39%", "motion": "stretches Si–O antisymmetrically"}, {"frequency_cm-1": 936, "symmetry": "Au", "relative_intensity": null, "raman_active": false, "kinetic_energy": "O 56%, Si 43%", "motion": "stretches Si–O antisymmetrically"}, {"frequency_cm-1": 939, "symmetry": "B2g", "relative_intensity": null, "raman_active": true, "kinetic_energy": "O 54%, Si 46%", "motion": "stretches Si–O antisymmetrically"}, {"frequency_cm-1": 942, "symmetry": "B1g", "relative_intensity": null, "raman_active": true, "kinetic_energy": "O 55%, Si 45%", "motion": "stretches Si–O antisymmetrically"}, {"frequency_cm-1": 944, "symmetry": "Ag", "relative_intensity": null, "raman_active": true, "kinetic_energy": "O 58%, Si 41%", "motion": "stretches Si–O antisymmetrically"}, {"frequency_cm-1": 946, "symmetry": "B3u (∥ a)", "relative_intensity": 100, "raman_active": false, "kinetic_energy": "O 57%, Si 43%", "motion": "stretches Si–O antisymmetrically"}, {"frequency_cm-1": 978, "symmetry": "B2u (∥ b)", "relative_intensity": 16, "raman_active": false, "kinetic_energy": "O 55%, Si 45%", "motion": "stretches Si–O antisymmetrically"}]}, "structure": {"cell": {"a": 5.998, "b": 6.927, "c": 10.76}, "sites": [["Dy", "4c", 0.1079, 0.25, 0], ["Dy", "4d", 0.3687, 0.5292, 0.25], ["Si", "4c", 0.6124, 0.25, 0], ["O", "8e", 0.2245, 0.5691, 0.032], ["O", "8e", 0.4458, 0.2398, 0.6204], ["Se", "4d", 0.076, 0.8752, 0.25]], "relaxed_in": "r²SCAN", "starting_structure": "a calculated one from the Materials Project"}, "ground_state": {"method": "r²SCAN", "program": "our DFT code", "energy_above_hull_meV_per_atom": 0, "magnetic_order_without_4f_moments": "none"}, "notes_on_the_results": {"notes": ["The Born charges, as means over directions and each element's atoms, are 4.01 for Dy, 3.38 for Si, −2.31 for O and −2.14 for Se. A line's dipole needn't follow from the mean Born charges, since their principal values run from −2.73 to −1.81 for O and from −2.56 to −1.77 for Se."]}, "run_times": {"this_property": ["Our DFT code, r²SCAN DFPT Γ-point phonons, permittivity and Born charges with their ground state (32 atoms, 24 k-points, 192-point k-mesh for the field's response in a reduced basis): 15 min on 16 vCPUs (AMD EPYC)."]}}